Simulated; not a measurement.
{"series": "Ions by the loss of H from PHMeₙ, in the gas", "what_changes": "the number of Me ligands, n", "about": "These values are gathered from the members' own records, and the series may have further members that aren't given here. A pair of members is compared in the methods that have both. The methods disagree on it if two put it in opposite orders, each by more than any stated margin, and it's otherwise too close to tell if one is within that margin. Signs are counted likewise. A percentage is null where the mean size is within the margin. Agreement between methods doesn't show that they're right.", "quantities": [{"quantity": "the threshold at 0 K of dissociative attachment, with the electron on what is lost, in eV", "methods_and_checks": ["A threshold is the least energy that an electron has to bring for the parts at rest, with no barrier or resonance calculated, and a negative one means that the step gives out energy. Single points in PySCF, in a triple-zeta basis with diffuse functions (quadruple zeta for CCSD(T)), on ωB97X-D3(BJ) structures, with a shared spin–orbit shift and, unless the value is vertical, zero-point energy. A member may never have been made. Each ion has the lowest form that any start reached. Other isomers weren't searched for, and may lie lower. Thresholds of attachment aren't checked against measurements."], "members": [{"member": "e⁻ + PH → P + H⁻", "ωB97M-V": 2.34, "PBE0-D3(BJ)": 2.47, "r²SCAN-D4": 2.43, "B2GP-PLYP-D3(BJ)": 2.48, "CCSD(T)": 2.26}, {"member": "e⁻ + PHMe → PMe + H⁻", "ωB97M-V": 2.47, "PBE0-D3(BJ)": 2.53, "r²SCAN-D4": 2.47, "B2GP-PLYP-D3(BJ)": 2.61, "CCSD(T)": 2.44}, {"member": "e⁻ + PHMe2 → PMe2 + H⁻", "ωB97M-V": 2.63, "PBE0-D3(BJ)": 2.65, "r²SCAN-D4": 2.54, "B2GP-PLYP-D3(BJ)": 2.77, "CCSD(T)": 2.66}], "agreement": {"margin": 0.05, "all methods": {"on_each_member's_sign": {"agree": 3, "disagree": 0}, "on_each_pair's_order": {"agree": 2, "disagree": 0, "too_close_to_tell": 1}}, "PBE0-D3(BJ) against ωB97M-V": {"on_each_member's_sign": {"agree": 3, "disagree": 0}, "on_each_pair's_order": {"agree": 3, "disagree": 0}, "mean_difference": 0.07, "mean_absolute_difference_as_percent_of_the_mean_size": 2.8, "mean_absolute_difference_in_changes_between_members_as_percent_of_their_mean_size": 37.9}, "r²SCAN-D4 against ωB97M-V": {"on_each_member's_sign": {"agree": 3, "disagree": 0}, "on_each_pair's_order": {"agree": 2, "disagree": 0, "too_close_to_tell": 1}, "mean_difference": 0.0, "mean_absolute_difference_as_percent_of_the_mean_size": 2.4, "mean_absolute_difference_in_changes_between_members_as_percent_of_their_mean_size": 62.1}, "B2GP-PLYP-D3(BJ) against ωB97M-V": {"on_each_member's_sign": {"agree": 3, "disagree": 0}, "on_each_pair's_order": {"agree": 3, "disagree": 0}, "mean_difference": 0.14, "mean_absolute_difference_as_percent_of_the_mean_size": 5.6, "mean_absolute_difference_in_changes_between_members_as_percent_of_their_mean_size": 0.0}, "CCSD(T) against ωB97M-V": {"on_each_member's_sign": {"agree": 3, "disagree": 0}, "on_each_pair's_order": {"agree": 3, "disagree": 0}, "mean_difference": -0.0267, "mean_absolute_difference_as_percent_of_the_mean_size": 1.9, "mean_absolute_difference_in_changes_between_members_as_percent_of_their_mean_size": 37.9}}}, {"quantity": "the threshold at 0 K of dissociative ionisation, in eV", "methods_and_checks": ["A threshold is the least energy that an electron has to bring for the parts at rest, with no barrier or resonance calculated, and a negative one means that the step gives out energy. Single points in PySCF, in a triple-zeta basis with diffuse functions (quadruple zeta for CCSD(T)), on ωB97X-D3(BJ) structures, with a shared spin–orbit shift and, unless the value is vertical, zero-point energy. A member may never have been made. Each ion has the lowest form that any start reached. Other isomers weren't searched for, and may lie lower. The check that follows covers only the members that are marked as within it. On 16 measured thresholds of dissociative ionisation (of halomethanes, three hydrides and three carbonyls), ωB97M-V is off by a mean of 0.25 eV (2.1%), which passes the limit of 3% that was set beforehand, as do its trends."], "members": [{"member": "e⁻ + PH → P⁺ + H + 2 e⁻", "ωB97M-V": 13.35, "PBE0-D3(BJ)": 13.57, "r²SCAN-D4": 13.72, "B2GP-PLYP-D3(BJ)": 13.33, "CCSD(T)": 13.47}, {"member": "e⁻ + PHMe → PMe⁺ + H + 2 e⁻", "ωB97M-V": 11.9, "PBE0-D3(BJ)": 12.01, "r²SCAN-D4": 12.11, "B2GP-PLYP-D3(BJ)": 11.93, "CCSD(T)": 12.06}, {"member": "e⁻ + PHMe2 → PMe2⁺ + H + 2 e⁻", "ωB97M-V": 11.16, "PBE0-D3(BJ)": 11.21, "r²SCAN-D4": 11.26, "B2GP-PLYP-D3(BJ)": 11.2, "CCSD(T)": 11.33}], "agreement": {"margin": 0.05, "all methods": {"on_each_member's_sign": {"agree": 3, "disagree": 0}, "on_each_pair's_order": {"agree": 3, "disagree": 0}}, "PBE0-D3(BJ) against ωB97M-V": {"on_each_member's_sign": {"agree": 3, "disagree": 0}, "on_each_pair's_order": {"agree": 3, "disagree": 0}, "mean_difference": 0.127, "mean_absolute_difference_as_percent_of_the_mean_size": 1.0, "mean_absolute_difference_in_changes_between_members_as_percent_of_their_mean_size": 7.8}, "r²SCAN-D4 against ωB97M-V": {"on_each_member's_sign": {"agree": 3, "disagree": 0}, "on_each_pair's_order": {"agree": 3, "disagree": 0}, "mean_difference": 0.227, "mean_absolute_difference_as_percent_of_the_mean_size": 1.9, "mean_absolute_difference_in_changes_between_members_as_percent_of_their_mean_size": 12.3}, "B2GP-PLYP-D3(BJ) against ωB97M-V": {"on_each_member's_sign": {"agree": 3, "disagree": 0}, "on_each_pair's_order": {"agree": 3, "disagree": 0}, "mean_difference": 0.0167, "mean_absolute_difference_as_percent_of_the_mean_size": 0.2, "mean_absolute_difference_in_changes_between_members_as_percent_of_their_mean_size": 2.7}, "CCSD(T) against ωB97M-V": {"on_each_member's_sign": {"agree": 3, "disagree": 0}, "on_each_pair's_order": {"agree": 3, "disagree": 0}, "mean_difference": 0.15, "mean_absolute_difference_as_percent_of_the_mean_size": 1.2, "mean_absolute_difference_in_changes_between_members_as_percent_of_their_mean_size": 2.3}}}, {"quantity": "the threshold at 0 K of dissociative attachment, with the electron on what remains, in eV", "methods_and_checks": ["A threshold is the least energy that an electron has to bring for the parts at rest, with no barrier or resonance calculated, and a negative one means that the step gives out energy. Single points in PySCF, in a triple-zeta basis with diffuse functions (quadruple zeta for CCSD(T)), on ωB97X-D3(BJ) structures, with a shared spin–orbit shift and, unless the value is vertical, zero-point energy. A member may never have been made. Each ion has the lowest form that any start reached. Other isomers weren't searched for, and may lie lower. Thresholds of attachment aren't checked against measurements."], "members": [{"member": "e⁻ + PH → P⁻ + H", "ωB97M-V": 2.32, "PBE0-D3(BJ)": 2.29, "r²SCAN-D4": 2.34, "B2GP-PLYP-D3(BJ)": 2.33, "CCSD(T)": 2.31}, {"member": "e⁻ + PHMe → PMe⁻ + H", "ωB97M-V": 2.6, "PBE0-D3(BJ)": 2.57, "r²SCAN-D4": 2.6, "B2GP-PLYP-D3(BJ)": 2.59, "CCSD(T)": 2.57}, {"member": "e⁻ + PHMe2 → PMe2⁻ + H", "ωB97M-V": 2.79, "PBE0-D3(BJ)": 2.76, "r²SCAN-D4": 2.76, "B2GP-PLYP-D3(BJ)": 2.77, "CCSD(T)": 2.75}], "agreement": {"margin": 0.05, "all methods": {"on_each_member's_sign": {"agree": 3, "disagree": 0}, "on_each_pair's_order": {"agree": 3, "disagree": 0}}, "PBE0-D3(BJ) against ωB97M-V": {"on_each_member's_sign": {"agree": 3, "disagree": 0}, "on_each_pair's_order": {"agree": 3, "disagree": 0}, "mean_difference": -0.03, "mean_absolute_difference_as_percent_of_the_mean_size": 1.2, "mean_absolute_difference_in_changes_between_members_as_percent_of_their_mean_size": 0.0}, "r²SCAN-D4 against ωB97M-V": {"on_each_member's_sign": {"agree": 3, "disagree": 0}, "on_each_pair's_order": {"agree": 3, "disagree": 0}, "mean_difference": -0.00333, "mean_absolute_difference_as_percent_of_the_mean_size": 0.6, "mean_absolute_difference_in_changes_between_members_as_percent_of_their_mean_size": 10.6}, "B2GP-PLYP-D3(BJ) against ωB97M-V": {"on_each_member's_sign": {"agree": 3, "disagree": 0}, "on_each_pair's_order": {"agree": 3, "disagree": 0}, "mean_difference": -0.00667, "mean_absolute_difference_as_percent_of_the_mean_size": 0.5, "mean_absolute_difference_in_changes_between_members_as_percent_of_their_mean_size": 6.4}, "CCSD(T) against ωB97M-V": {"on_each_member's_sign": {"agree": 3, "disagree": 0}, "on_each_pair's_order": {"agree": 3, "disagree": 0}, "mean_difference": -0.0267, "mean_absolute_difference_as_percent_of_the_mean_size": 1.0, "mean_absolute_difference_in_changes_between_members_as_percent_of_their_mean_size": 6.4}}}]}